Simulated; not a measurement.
{"formula": "Ag5HgCl12", "space_group": "P-1", "property": "band gap", "method": {"name": "HSE06, without phonons or spin–orbit coupling, but for the values that name the coupling", "program": "dft", "known_error": "We have no test on such magnets, and in our tests on 44 magnetic insulators of 3d metals HSE06 missed the measured gap by 0.7 eV on average."}, "notes": ["That is with the moments along c, and is only an estimate, since a magnet's band edges may be other states in the two methods.", "The remaining notes are on the crystal's structure and ground state.", "r²SCAN+rVV10 can choose the wrong magnetic order, or give one to a crystal that really has none."], "caution": "The crystal's structure or ground state is in some doubt; see the notes after the results.", "values": {"band_gap_eV": 1.45, "gap_type": null, "least_direct_gap_eV": null, "band_gap_with_spin_orbit_eV": 1.45, "sizes_of_the_largest_moments_within_atomic_spheres_μB": {"Ag": 0.42, "Cl": 0.25}}, "structure": {"cell": {"a": 6.473, "b": 6.481, "c": 11.552, "alpha": 84.93, "beta": 80.53, "gamma": 66.55}, "sites": [["Ag", "1a", 0, 0, 0], ["Ag", "2i", 0.1652, 0.6656, 0.5002], ["Ag", "2i", 0.3326, 0.3325, 0.9979], ["Hg", "1f", 0.5, 0, 0.5], ["Cl", "2i", 0.0777, 0.2962, 0.8722], ["Cl", "2i", 0.1692, 0.3715, 0.3758], ["Cl", "2i", 0.1555, 0.9509, 0.6297], ["Cl", "2i", 0.2559, 0.0399, 0.1254], ["Cl", "2i", 0.4098, 0.6333, 0.8763], ["Cl", "2i", 0.4918, 0.6988, 0.3705]], "relaxed_in": "r²SCAN+rVV10", "starting_structure": "a calculated one from the Alexandria database"}, "ground_state": {"method": "r²SCAN+rVV10", "program": "dft", "energy_above_hull_meV_per_atom": 18, "band_gap_eV": 0.47, "band_gap_with_spin_orbit_eV": 0.47, "magnetic_order": "antiferromagnetic"}, "notes_on_the_results": {"notes": ["Whether the gap is direct is left open, since the calculated cell, of 36 atoms, is nearly 6 copies of a smaller one, whose bands it folds together.", "Spin–orbit coupling doesn't change the gap in r²SCAN+rVV10 on this structure, and so is taken not to change HSE06's.", "The remaining notes are on the crystal's structure and ground state.", "A non-collinear magnetic order, of which none was calculated, is likely to be lower."]}, "run_times": {"this_property": ["HSE06 single point with band energies (36 atoms, 8 k-points, bands at 9 k-points, spin-polarised): 4.0 min on 32 vCPUs (Intel Xeon)."]}}